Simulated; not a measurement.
{"formula": "Ba2Sr2BiSbO", "space_group": "I4mm", "property": "Bader charges", "method": {"name": "r²SCAN+rVV10, with Bader's analysis of the density", "program": "our DFT code", "known_error": "In our tests on over 100 crystals, our DFT code's and VASP's mean charges of an element differed by 0.01 e in the median, and by about 0.3 e at most, in perchlorates, where our DFT code's match a calculation with all the electrons."}, "notes": ["A Bader charge is not an oxidation state: in a salt it's usually smaller, and in an alloy it also counts how the atoms share the space.", "Our own script averages the atoms' charges, and gives any maximum of the density on a bond between two like atoms of a non-metal or metalloid to those atoms.", "The values leave out spin–orbit coupling.", "The remaining notes are on the crystal's structure and ground state.", "The ground state's two gaps alone don't show whether spin–orbit coupling has inverted the bands.", "Without spin–orbit coupling, the gap in r²SCAN+rVV10 of a compound of Pb, Bi or Po can be far wider than the real one, as it is in PbTe and Bi₂Te₃.", "With spin–orbit coupling a gap in r²SCAN+rVV10 is usually too narrow, unless the bands are inverted, so it needn't be nearer the real one than the gap without."], "values": {"mean_charges_e": {"Ba": 1.31, "Sr": 1.4, "Bi": -1.92, "Sb": -1.96, "O": -1.53}, "mean_basin_volumes_Å3": {"Ba": 31.0, "Sr": 19.4, "Bi": 58.0, "Sb": 56.0, "O": 17.8}}, "structure": {"cell": {"a": 5.078, "c": 18.033}, "sites": [["Ba", "2a", 0, 0, 0], ["Ba", "2a", 0, 0, 0.3345], ["Sr", "4b", 0, 0.5, 0.1631], ["Bi", "2a", 0, 0, 0.798], ["Sb", "2a", 0, 0, 0.5322], ["O", "2a", 0, 0, 0.1591]], "relaxed_in": "r²SCAN+rVV10", "starting_structure": "a calculated one from the Open Quantum Materials Database"}, "ground_state": {"method": "r²SCAN+rVV10", "program": "our DFT code", "energy_above_hull_meV_per_atom": 0, "magnetic_order": "none"}, "run_times": {"this_property": ["Our DFT code, r²SCAN+rVV10 single point with Bader charges (7 atoms, 243 k-points): 18 s on 4 vCPUs (AMD EPYC)."]}}